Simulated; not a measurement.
{"series": "Al(CH3)2BrCl* + TiBr3* → Ti(CH3)Br3* + Al(CH3)BrCl*, on the clean faces of conductors", "what_changes": "the face", "about": "These values are gathered from the members' own records, and the series may have further members that aren't given here. A pair of members is compared in the methods that have both. The methods disagree on it if two put it in opposite orders, each by more than any stated margin, and it's otherwise too close to tell if one is within that margin. Signs are counted likewise. A percentage is null where the mean size is within the margin. Agreement between methods doesn't show that they're right.", "quantities": [{"quantity": "the reaction's energy, in eV", "methods_and_checks": ["Plane-wave PAW DFT. rev-vdW-DF2 made the structures and vibrations, from starts that learned potentials proposed, and r²SCAN+rVV10, optB88-vdW and RPBE are single points on those structures. optB88-vdW is close kin to rev-vdW-DF2, so their agreement shows little, and RPBE has no dispersion, so it binds large fragments too weakly. A star marks what is adsorbed. Each fragment is alone in its cell on a clean face, where a film that grows is crowded and rough. Energies are electronic, with no zero-point energy unless they say so. Against 9 binding energies of H, O and small molecules on Ru, Rh and Ir, derived from measurements, the mean absolute error was 0.33 eV (29% of the mean size) in rev-vdW-DF2, 0.49 (43%) in r²SCAN+rVV10, 0.33 (29%) in optB88-vdW and 0.29 (25%) in RPBE. In rev-vdW-DF2, all of them were too strong. RPBE's error is mostly that of NH₃ and two alkanes, which it binds too weakly or not at all. In rev-vdW-DF2, 7 differences between them of over 0.2 eV (0.61 on average) were 25% off, and 100% had the right sign. So rev-vdW-DF2 missed our pass mark (0.2 eV and 25%, with differences under 50% off and 85% right in sign). Trends between faces are barely tested. No measured case had a halogen, a precursor or a large ligand, or was on Mo or a compound. In all 26 whole reactions that were checked against tabulated enthalpies (of metal halides, carbonyls and RuO₄), all four methods put the way from the gaseous precursor to the film too far uphill, by a mean 1.6 to 1.9 eV a molecule (47% to 57% of the mean size). Their spread doesn't show this error, and how it's shared among the steps is unknown."], "members": [{"member": "Al₃Ti(110)", "note": "TiBr3* has a moment in r²SCAN+rVV10 that differs from rev-vdW-DF2's by over 2 μB, so that energy may include the slab's own magnetism. TiBr3* had the program's warning on its electronic state: unconfirmed state.", "rev-vdW-DF2": -0.6, "r²SCAN+rVV10": -0.59, "optB88-vdW": -0.45, "RPBE": -0.21}, {"member": "γ-TiAl(110)", "note": "TiBr3* has a moment, but r²SCAN+rVV10 would make the whole slab a magnet. So that method ran without spin, and its energy includes rev-vdW-DF2's change with spin, of -0.00 eV. TiBr3* has a moment in RPBE that differs from rev-vdW-DF2's by over 2 μB, so that energy may include the slab's own magnetism.", "rev-vdW-DF2": -0.55, "r²SCAN+rVV10": -0.71, "optB88-vdW": -0.42, "RPBE": -0.15}]}, {"quantity": "the barrier, as the rise from the reactants to the highest of them, the top and the products, in eV"}]}